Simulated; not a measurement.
{"material": "WSe₂ on Cu₂WS₄", "family": "stacked monolayers of unlike semiconductors", "design": {"first": "Cu2WS4", "second": "WSe2"}, "what": "The band offsets of one monolayer on another. The barrier for an electron is the second sheet's conduction edge less the first's, and for a hole the first's valence edge less the second's. Where a sheet's two faces are of different elements, the one named last faces the other sheet. A polar sheet's free structure may be given either way up. No sheet's stability was tested. Structures are Cartesian, in Å.", "method": "Each free sheet is relaxed in r²SCAN+rVV10 within its structure type, after a rough relaxation in PBEsol. Its band edges against the vacuum are HSE06's, with r²SCAN's shift by spin–orbit coupling. A slightly strained common cell, relaxed in r²SCAN+rVV10, adds the dipole that joining makes. It stands for a twisted or incommensurate stack, on which the spacing and binding depend. The sheets' mixing of states and screening of each other are left out, as are excitons, and an alloy is one ordered cell. All is in VASP, without spin polarisation.", "check_against_measurements": {"summary": "No barrier for electrons was scored against a measurement in this family. Five between dichalcogenides of Mo, W or Pt were missed by 0.07 eV on average (Baranowski 2017, Li 2021, Catanzaro 2023, Zhao 2024, Zhang 2025). The one that was found for another sheet, from MoS₂ into BN, is converted from two measurements for holes that disagree (Xing 2020, Huberich 2026), and the calculation is 1.3 eV under their mean. The barrier for holes failed its check, mostly through doubtful measurements that it missed by up to 2.8 eV, as from WSe₂ into SnS₂ (Zribi 2019). It was 0.4 to 0.5 eV too small into BN from three dichalcogenides (Ulstrup 2019, Sushko 2020, Magorrian 2022), and 0.4 too large from MoSe₂ into PbI₂ (Xiao 2020). From WS₂ into GaS it is 0.97 eV, against 0.58 for stoichiometric GaS and 0.92 for a sulphur-poor film (Lu 2021). The least change below is a guess from those misses. No binding energy was checked.", "properties": {"barrier for electrons": {"bar": "unchecked", "least_change_taken_as_resolved": "0.6 eV"}}, "failed": {"barrier for holes": "an error in a change of 1.12 eV, against a bar of 0.35 and 1.07 for predicting no change, mostly through three doubtful measurements among nine"}}, "caution": "Some of these results are doubtful; see the notes after them.", "first": {"name": "Cu2WS4", "formula": "Cu2WS4", "structure_type": "tetrahedra that share edges", "edges_against_the_facing_vacuum_eV": {"r2SCAN": {"valence": -5.864, "conduction": -4.085}, "HSE06": {"valence": -6.38, "conduction": -3.859}, "HSE06_with_spin_orbit_shift": {"valence": -6.376, "conduction": -3.891}}, "edges_in_this_cell's_zone": ["0.82 Å⁻¹ from Γ", "0.06 Å⁻¹ from Γ"], "gap_eV": 2.485, "least_direct_gap_eV": 2.894, "vacuum_rise_from_far_to_facing_side_eV": 0.0, "before_relaxing": {"symbols": ["Cu", "S", "S", "W", "S", "S", "Cu"], "cell": [[5.444, 0.0, 0.0], [0.0, 5.444, 0.0], [0.0, 0.0, 16.394408]], "positions": [[2.722, 0.0, 8.197204], [1.296216, 1.296216, 7.0], [4.147784, 1.296216, 9.394408], [0.0, 0.0, 8.197204], [1.296216, 4.147784, 9.394408], [4.147784, 4.147784, 7.0], [0.0, 2.722, 8.197204]]}, "relaxed": {"symbols": ["Cu", "S", "S", "W", "S", "S", "Cu"], "cell": [[5.394878, 0.0, 0.0], [0.0, 5.394878, 0.0], [0.0, 0.0, 16.58232]], "positions": [[2.697439, 0.0, 8.29116], [1.288428, 1.288428, 7.0], [4.10645, 1.288428, 9.58232], [0.0, 0.0, 8.29116], [1.288428, 4.10645, 9.58232], [4.10645, 4.10645, 7.0], [0.0, 2.697439, 8.29116]]}}, "second": {"name": "WSe2", "formula": "WSe2", "structure_type": "trigonal prisms, like MoS₂", "edges_against_the_facing_vacuum_eV": {"r2SCAN": {"valence": -5.308, "conduction": -3.622}, "HSE06": {"valence": -5.493, "conduction": -3.472}, "HSE06_with_spin_orbit_shift": {"valence": -5.248, "conduction": -3.527}}, "edges_in_this_cell's_zone": ["K", "K"], "gap_eV": 1.72, "least_direct_gap_eV": 1.72, "vacuum_rise_from_far_to_facing_side_eV": -0.0, "before_relaxing": {"symbols": ["Se", "W", "Se"], "cell": [[3.3667, 0.0, 0.0], [-1.68335, 2.915648, 0.0], [0.0, 0.0, 17.362545]], "positions": [[-0.0, 1.943765, 7.0], [0.0, 0.0, 8.681272], [-0.0, 1.943765, 10.362545]]}, "relaxed": {"symbols": ["Se", "W", "Se"], "cell": [[3.304491, 0.0, 0.0], [-1.652245, 2.861773, 0.0], [0.0, 0.0, 17.333978]], "positions": [[-0.0, 1.907849, 7.0], [-0.0, 0.0, 8.666989], [-0.0, 1.907849, 10.333978]]}}, "alignment": "type II, with electrons in Cu₂WS₄ and holes in WSe₂, 1.41 eV apart", "barriers_from_first_into_second_eV": {"electron": 0.315, "hole": -1.079}, "stack": {"principal_strains": [[0.0032, -0.0156], [0.0164, -0.0032]], "spacing_A": 3.354, "rigid_binding_meV_per_A2": 14.46, "rise_of_second_sheet_by_the_dipole_eV": -0.049, "before_relaxing": {"symbols": ["Cu", "S", "S", "W", "S", "S", "Cu", "Cu", "S", "S", "W", "S", "S", "Cu", "Cu", "S", "S", "W", "S", "S", "Cu", "Cu", "S", "S", "W", "S", "S", "Cu", "Cu", "S", "S", "W", "S", "S", "Cu", "Se", "W", "Se", "Se", "W", "Se", "Se", "W", "Se", "Se", "W", "Se", "Se", "W", "Se", "Se", "W", "Se", "Se", "W", "Se", "Se", "W", "Se", "Se", "W", "Se", "Se", "W", "Se", "Se", "W", "Se", "Se", "W", "Se", "Se", "W", "Se", "Se", "W", "Se", "Se", "W", "Se"], "cell": [[11.989144, 0.0, 0.0], [0.227699, 11.986981, 0.0], [0.0, 0.0, 23.255298]], "positions": [[7.352875, 8.390886, 8.29116], [7.999079, 6.619632, 7.0], [5.517848, 7.871915, 9.58232], [9.727934, 7.192188, 8.29116], [6.698994, 4.115066, 9.58232], [4.217764, 5.367349, 7.0], [8.48348, 4.794792, 8.29116], [4.863967, 3.596094, 8.29116], [5.510171, 1.82484, 7.0], [3.02894, 3.077123, 9.58232], [7.239026, 2.397396, 8.29116], [4.437785, 11.307254, 9.58232], [1.728855, 0.572556, 7.0], [5.994572, -0.0, 8.29116], [2.602758, 10.788283, 8.29116], [3.248961, 9.017028, 7.0], [0.76773, 10.269311, 9.58232], [4.977816, 9.589584, 8.29116], [1.948876, 6.512462, 9.58232], [11.45679, 7.764745, 7.0], [3.733362, 7.192188, 8.29116], [0.113849, 5.99349, 8.29116], [0.760053, 4.222236, 7.0], [10.267966, 5.474519, 9.58232], [2.488908, 4.794792, 8.29116], [11.449112, 1.717669, 9.58232], [8.967882, 2.969953, 7.0], [1.244454, 2.397396, 8.29116], [9.614085, 1.198698, 8.29116], [10.487987, 11.414424, 7.0], [7.779058, 0.679727, 9.58232], [0.0, 0.0, 8.29116], [9.187903, 8.909858, 9.58232], [6.706672, 10.162141, 7.0], [10.972389, 9.589584, 8.29116], [10.30942, 7.628565, 16.255298], [11.666847, 8.960452, 14.588309], [10.30942, 7.628565, 12.92132], [9.449424, 4.432037, 16.255298], [10.806851, 5.763924, 14.588309], [9.449424, 4.432037, 12.92132], [8.589428, 1.235509, 16.255298], [9.946855, 2.567396, 14.588309], [8.589428, 1.235509, 12.92132], [7.957131, 10.025961, 16.255298], [9.314558, 11.357849, 14.588309], [7.957131, 10.025961, 12.92132], [7.097135, 6.829433, 16.255298], [8.454562, 8.16132, 14.588309], [7.097135, 6.829433, 12.92132], [6.237139, 3.632905, 16.255298], [7.594566, 4.964792, 14.588309], [6.237139, 3.632905, 12.92132], [5.377143, 0.436377, 16.255298], [6.73457, 1.768264, 14.588309], [5.377143, 0.436377, 12.92132], [4.744846, 9.226829, 16.255298], [6.102273, 10.558717, 14.588309], [4.744846, 9.226829, 12.92132], [3.88485, 6.030301, 16.255298], [5.242277, 7.362188, 14.588309], [3.88485, 6.030301, 12.92132], [3.024854, 2.833773, 16.255298], [4.382281, 4.16566, 14.588309], [3.024854, 2.833773, 12.92132], [2.392557, 11.624225, 16.255298], [3.522285, 0.969132, 14.588309], [2.392557, 11.624225, 12.92132], [1.532561, 8.427697, 16.255298], [2.889988, 9.759584, 14.588309], [1.532561, 8.427697, 12.92132], [0.672565, 5.231169, 16.255298], [2.029992, 6.563056, 14.588309], [0.672565, 5.231169, 12.92132], [11.801713, 2.034641, 16.255298], [1.169996, 3.366528, 14.588309], [11.801713, 2.034641, 12.92132], [11.169416, 10.825093, 16.255298], [0.31, 0.17, 14.588309], [11.169416, 10.825093, 12.92132]]}, "relaxed": {"symbols": ["Cu", "S", "S", "W", "S", "S", "Cu", "Cu", "S", "S", "W", "S", "S", "Cu", "Cu", "S", "S", "W", "S", "S", "Cu", "Cu", "S", "S", "W", "S", "S", "Cu", "Cu", "S", "S", "W", "S", "S", "Cu", "Se", "W", "Se", "Se", "W", "Se", "Se", "W", "Se", "Se", "W", "Se", "Se", "W", "Se", "Se", "W", "Se", "Se", "W", "Se", "Se", "W", "Se", "Se", "W", "Se", "Se", "W", "Se", "Se", "W", "Se", "Se", "W", "Se", "Se", "W", "Se", "Se", "W", "Se", "Se", "W", "Se"], "cell": [[11.989144, 0.0, 0.0], [0.227699, 11.986981, 0.0], [0.0, 0.0, 23.275748]], "positions": [[7.350234, 8.389702, 8.310371], [7.997251, 6.621268, 7.002018], [5.523069, 7.86291, 9.605594], [9.728194, 7.193471, 8.292597], [6.697328, 4.131103, 9.592973], [4.220085, 5.367479, 7.001001], [8.482252, 4.795902, 8.306206], [4.86789, 3.598052, 8.306576], [5.50801, 1.826988, 7.001107], [3.034514, 3.066216, 9.587949], [7.238794, 2.397265, 8.292649], [4.431572, 11.31426, 9.606237], [1.72987, 0.56991, 7.000591], [5.993903, -0.000819, 8.309975], [2.602719, 10.792803, 8.30912], [3.247475, 9.019724, 7.002658], [0.776587, 10.257674, 9.603365], [4.977998, 9.588857, 8.2953], [1.94376, 6.522068, 9.605508], [11.459636, 7.764098, 7.003008], [3.735131, 7.192477, 8.308561], [12.104044, 5.994616, 8.311939], [0.756229, 4.224614, 7.002795], [10.276443, 5.469253, 9.602828], [2.488518, 4.797156, 8.291068], [11.436226, 1.727406, 9.589709], [8.97039, 2.966247, 7.001709], [1.237723, 2.397718, 8.306081], [9.611873, 1.192557, 8.305928], [10.487538, 11.414629, 7.0], [7.780199, 0.666263, 9.598936], [0.00019, -0.002371, 8.291977], [9.183963, 8.919396, 9.602833], [6.707453, 10.160215, 7.002571], [10.979084, 9.588915, 8.309824], [10.307775, 7.627594, 16.269947], [11.669874, 8.963956, 14.609797], [10.309027, 7.625854, 12.94826], [9.447557, 4.432184, 16.272921], [10.80908, 5.767285, 14.610449], [9.445821, 4.427513, 12.953966], [8.588743, 1.233742, 16.274233], [9.95121, 2.572403, 14.617871], [8.592048, 1.236786, 12.959347], [7.955283, 10.023358, 16.272349], [9.317803, 11.360813, 14.613576], [7.952418, 10.026072, 12.95234], [7.095352, 6.828333, 16.269797], [8.45834, 8.164752, 14.609668], [7.096723, 6.827046, 12.947737], [6.235249, 3.630841, 16.273804], [7.596963, 4.967843, 14.612945], [6.231932, 3.626172, 12.962254], [5.376209, 0.433688, 16.272823], [6.739202, 1.770114, 14.615937], [5.379292, 0.435978, 12.95212], [4.742296, 9.224237, 16.270603], [6.104512, 10.561804, 14.612673], [4.741634, 9.226542, 12.950957], [3.881882, 6.029356, 16.270872], [5.244571, 7.364423, 14.608767], [3.883207, 6.026824, 12.945988], [3.024617, 2.830972, 16.274474], [4.385058, 4.170436, 14.616213], [3.023083, 2.829661, 12.967502], [2.391574, 11.622089, 16.271701], [3.526854, 0.969636, 14.614368], [2.39076, 11.623671, 12.949046], [1.530476, 8.42525, 16.269927], [2.892959, 9.763363, 14.610886], [1.531118, 8.425579, 12.950521], [0.669734, 5.232549, 16.271191], [2.032979, 6.565222, 14.608941], [0.669022, 5.228525, 12.947455], [11.801204, 2.033131, 16.275748], [1.173567, 3.372879, 14.6187], [11.804405, 2.035539, 12.967006], [11.167779, 10.822893, 16.271404], [0.314596, 0.172414, 14.613594], [11.165377, 10.825731, 12.950005]]}}, "notes_on_the_results": {"warnings": ["One barrier is too near zero for this method to settle the type of alignment."]}, "run_times": ["r²SCAN+rVV10 relaxation of a free sheet in VASP, on 6×6 k-points (7 atoms): 570 s on 16 vCPUs (AMD EPYC).", "r²SCAN and HSE06 bands of a free sheet in VASP, on 10×10 k-points (7 atoms): 1,432 s on 16 vCPUs (AMD EPYC).", "r²SCAN bands of a free sheet with spin–orbit coupling in VASP, on 20×20 k-points (7 atoms): 1,313 s on 16 vCPUs (Intel Xeon).", "r²SCAN+rVV10 relaxation of a free sheet in VASP, on 10×10 k-points (3 atoms): 314 s on 16 vCPUs (Intel Xeon).", "r²SCAN and HSE06 bands of a free sheet in VASP, on 18×18 k-points (3 atoms): 209 s on 16 vCPUs (Intel Xeon).", "r²SCAN bands of a free sheet with spin–orbit coupling in VASP, on 36×36 k-points (3 atoms): 575 s on 16 vCPUs (AMD EPYC).", "r²SCAN+rVV10 search for the stack's spacing in VASP, on 2×2 k-points (80 atoms): 873 s on 60 vCPUs (AMD EPYC).", "r²SCAN+rVV10 relaxation of the stack in VASP, on 2×2 k-points (80 atoms): 1,925 s on 60 vCPUs (AMD EPYC).", "r²SCAN+rVV10 energy and dipole of the stack in VASP, on 2×2 k-points (80 atoms): 693 s on 60 vCPUs (Intel Xeon).", "r²SCAN+rVV10 energy and dipole of the stack's lower sheet in VASP, on 2×2 k-points (35 atoms): 627 s on 60 vCPUs (AMD EPYC).", "r²SCAN+rVV10 energy and dipole of the stack's upper sheet in VASP, on 2×2 k-points (45 atoms): 459 s on 60 vCPUs (AMD EPYC)."]}